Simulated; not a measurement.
{"formula": "CaAu10Bi", "space_group": "Pmmm", "property": "relaxed structure and formation energy", "method": {"name": "r²SCAN", "program": "dft", "known_error": "On alloys and other crystals with few anions or none in our tests, it missed measured formation enthalpies by 0.05 eV per atom and volumes by 1.5% on average. Its competing phases and elements may have used any of our builds. Put on one zero, their energies agreed within 0.13 meV per atom in nine of ten, but about one magnetic run in fifty ended in another state."}, "notes": ["A learned potential took the relaxation's first steps, and DFT finished it. No distortion of lower symmetry was looked for, except any that an order of spins or orbitals brings, so the crystal may be unstable against one.", "The values with spin–orbit coupling rest on a further run, with no atom moved. All the others leave it out.", "The hull is built from a list of measured and predicted phases of these elements, in the same method. Most of those were relaxed by a learned potential and then loosely by DFT, which in a few left the potential's cell as it was.", "In our tests the cohesive energies of 22 transition metals missed by 0.4 eV per atom on average, and a compound carries its elements' errors in proportion.", "Without spin–orbit coupling, which lowers free atoms of Tl, Pb, Bi and Po, the cohesive energy is too high.", "The states at the Fermi level are averaged over about 0.1 eV.", "A label such as Au1 counts that element's sites, in the structure's order.", "The formation energy is relative to fcc Ca, fcc Au and rhombohedral Bi.", "Our list of phases has no other structure of this formula, so none was compared."], "structure": {"cell": {"a": 4.611, "b": 5.597, "c": 9.641}, "sites": [["Ca", "1a", 0, 0, 0], ["Au", "1d", 0.5, 0, 0.5], ["Au", "1f", 0.5, 0.5, 0], ["Au", "2q", 0, 0, 0.3339], ["Au", "2r", 0, 0.5, 0.1675], ["Au", "4v", 0.5, 0.2468, 0.2455], ["Bi", "1g", 0, 0.5, 0.5]], "relaxed_in": "r²SCAN", "before_relaxation": {"source": "a calculated one from the Alexandria database", "space_group": "Pmmm", "cell": {"a": 4.667, "b": 5.606, "c": 9.782}, "sites": [["Ca", "1a", 0, 0, 0], ["Au", "1d", 0.5, 0, 0.5], ["Au", "1f", 0.5, 0.5, 0], ["Au", "2q", 0, 0, 0.3351], ["Au", "2r", 0, 0.5, 0.1656], ["Au", "4v", 0.5, 0.248, 0.2468], ["Bi", "1g", 0, 0.5, 0.5]]}}, "values": {"formation_energy_eV_per_atom": -0.181, "energy_above_hull_meV_per_atom": 47, "cohesive_energy_eV_per_atom": 3.4, "band_gap_eV": 0.0, "states_at_fermi_level_per_eV_per_atom": 0.35, "unenhanced_sommerfeld_coefficient_mJ_per_K2_per_mol_of_atoms": 0.82, "density_g_per_cm3": 14.81, "volume_Å3_per_atom": 20.73, "magnetic_order": "none", "formation_energy_with_spin_orbit_eV_per_atom": -0.189, "band_gap_with_spin_orbit_eV": 0.0, "states_at_fermi_level_with_spin_orbit_per_eV_per_atom": 0.4, "dimensions_of_bonding": 3, "is_polar": false, "nearest_neighbours_Å": {"Au–Au": 2.76, "Au–Bi": 3.21, "Ca–Au": 3.22}, "neighbours": {"Ca": "18 Au at 3.22 to 3.63 Å", "Au1": "8 Au (4 at 2.81 and 4 at 2.82 Å) and 4 Bi at 3.63 Å [distorted icosahedron]", "Au2": "8 Au (4 at 2.76 and 4 at 2.81 Å) and 4 Ca at 3.63 Å [distorted icosahedron]", "Au3": "9 Au (6 at 2.81 to 2.82 and 3 at 3.20 to 3.23 Å), 1 Ca at 3.22 Å and 2 Bi at 3.22 Å", "Au4": "9 Au (6 at 2.81 and 3 at 3.23 Å), 1 Bi at 3.21 Å and 2 Ca at 3.23 Å", "Au5": "8 Au at 2.76 to 2.83 Å, 2 Ca at 3.58 Å and 2 Bi at 3.65 Å [distorted icosahedron]", "Bi": "18 Au (6 at 3.21 to 3.22 and 12 at 3.63 to 3.65 Å)"}, "lowest_mixture_of_other_formulas": [{"formula": "CaAu6", "space_group": "C2/c", "share_of_atoms": 0.583, "formation_energy_eV_per_atom": -0.388, "structure_is_from": "OQMD"}, {"formula": "Au", "share_of_atoms": 0.25}, {"formula": "AuBi", "space_group": "P6_3/mmc", "share_of_atoms": 0.167, "formation_energy_eV_per_atom": -0.012, "structure_is_from": "Alexandria"}], "energy_above_that_mixture_meV_per_atom": 47}, "notes_on_the_results": {"notes": ["The relaxed crystal is itself among the listed phases, one from Alexandria.", "No lower state came from starting with parallel or opposed spins."]}, "run_times": {"relaxation_and_ground_state": ["The learned potential PET-MAD, first guess at the structure, which DFT may not use (12 atoms): 13 s on 4 vCPUs (AMD EPYC).", "r²SCAN single point, 7 runs (12 atoms): from 13 s (150 k-points, light settings) to 56 s (144 k-points, spin-polarised, light settings) on 4 vCPUs, summing to 3.1 min.", "r²SCAN single point, 6 runs: from 8 s (12 atoms, 378 k-points) to 24 s (24 atoms, 64 k-points, spin-polarised, light settings) on 16 vCPUs, summing to 1.8 min.", "r²SCAN relaxation, 2 runs (12 atoms): 12 s (150 k-points, 5 steps) and 16 s (378 k-points, 4 steps) on 16 vCPUs (AMD EPYC).", "r²SCAN single point with band energies (12 atoms, 180 k-points, bands at 170 k-points): 14 s on 16 vCPUs (AMD EPYC).", "r²SCAN single point with density of states (12 atoms, 96 k-points, 768-point k-mesh for the density of states): 16 s on 16 vCPUs (Intel Xeon).", "r²SCAN+SOC single point with density of states (12 atoms, 96 k-points, 768-point k-mesh for the density of states): 55 s on 16 vCPUs (AMD EPYC).", "Together these used 72 vCPU-minutes."]}}